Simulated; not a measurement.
{"material": "amorphous Sb₂₁S₇₉", "nominal_atomic_percent": {"S": 79.0, "Sb": 21.0}, "how_its_cells_were_made": "A learned potential (a NEP) cooled 6 melts of about 100 atoms (starting temperature 1200 K) at 0.7 K/ps, under 0.3 GPa, and another, PET-MAD, annealed them. VASP, in r²SCAN+rVV10 without spin, then relaxed each glass's atoms and volume at 0 K. The melts were cooled under a load, which was chosen to bring six trial glasses near their measured densities. So fast a quench leaves more disorder than a real glass has, and the composition may really crystallise or unmix.", "cell": "Number 2 of 6. One cell's values scatter about the glass's.", "atoms_in_the_cell": {"S": 77, "Sb": 20}, "structure": {"method": "A learned potential's quench, last relaxed in r²SCAN+rVV10 by our DFT code.", "cubic_cell_side_angstrom": 13.743, "positions_angstrom": {"S": [[12.97, 10.64, 12.03], [0.7, 0.85, 2.86], [2.74, 6.15, 10.24], [6.62, 6.49, 4.22], [4.53, 10.14, 2.13], [0.81, 7.32, 7.89], [7.17, 0.16, 1.84], [2.61, 13.16, 9.14], [12.54, 10.35, 2.81], [4.02, 8.64, 8.34], [6.47, 6.55, 9.51], [5.36, 7.86, 5.22], [10.87, 7.43, 8.64], [13.48, 5.92, 0.98], [9.44, 7.39, 1.58], [13.74, 1.45, 8.83], [10.16, 10.46, 6.87], [5.71, 3.56, 2.6], [10.15, 1.97, 6.11], [10.79, 6.39, 11.95], [7.59, 2.98, 9.71], [3.96, 3.11, 10.76], [1.83, 11.38, 3.75], [8.62, 1.04, 2.96], [2.44, 2.95, 0.41], [12.18, 8.45, 3.58], [3.22, 3.15, 4.62], [3.66, 13.63, 12.54], [11.21, 6.62, 6.77], [9.12, 9.91, 12.61], [6.96, 3.27, 0.99], [10.11, 3.68, 4.96], [2.01, 3.9, 8.09], [9.82, 11.35, 4.99], [6.95, 3.36, 5.86], [2.1, 12.36, 12.48], [11.05, 3.98, 9.12], [12.41, 9.7, 10.35], [2.93, 5.8, 2.07], [8.0, 8.2, 12.5], [7.22, 0.46, 7.79], [10.39, 12.73, 12.19], [11.76, 1.06, 0.9], [2.6, 12.75, 5.06], [10.91, 10.84, 1.62], [8.5, 6.82, 4.9], [11.8, 2.88, 1.71], [12.41, 12.72, 11.95], [10.39, 0.04, 8.68], [9.75, 2.93, 12.47], [7.35, 12.22, 10.59], [4.16, 9.09, 11.75], [2.94, 9.43, 13.29], [4.31, 12.36, 8.33], [12.99, 12.94, 5.88], [1.26, 8.42, 13.17], [13.45, 2.92, 5.47], [2.99, 11.53, 2.07], [13.7, 0.2, 1.1], [8.46, 9.36, 7.13], [0.52, 8.85, 6.57], [4.98, 4.08, 12.2], [0.51, 5.95, 4.66], [13.21, 3.64, 12.06], [5.4, 0.38, 4.97], [7.58, 7.77, 0.72], [6.94, 10.57, 7.82], [6.11, 10.91, 3.17], [3.6, 6.92, 5.23], [6.79, 10.36, 9.88], [5.99, 2.43, 13.2], [9.86, 5.42, 1.69], [1.24, 10.57, 7.41], [8.0, 12.16, 5.15], [7.33, 11.84, 1.76], [1.75, 11.81, 10.4], [5.73, 5.55, 7.89]], "Sb": [[12.23, 1.0, 4.45], [11.55, 2.25, 10.77], [11.3, 9.18, 13.61], [2.21, 8.53, 10.0], [4.37, 1.49, 3.07], [5.87, 2.49, 7.92], [9.13, 5.19, 6.71], [0.67, 7.53, 2.81], [3.55, 10.85, 6.46], [9.71, 11.75, 9.97], [2.12, 1.82, 12.04], [3.22, 6.22, 7.76], [1.57, 1.92, 6.77], [12.3, 5.9, 10.02], [1.27, 4.02, 3.3], [7.77, 0.99, 5.43], [7.36, 4.88, 11.09], [12.73, 13.02, 8.34], [11.29, 4.51, 13.47], [1.94, 5.38, 13.65]]}}, "density": {"method": "The volume that VASP's r²SCAN+rVV10 gave after the learned potential's quench.", "known_error": "It was about 4% under the measured density in 32 chalcogenide glasses and films.", "g_per_cm3": 3.14}, "thermal_conductivity": {"method": "Calculated by the harmonic theory of Allen and Feldman, in r²SCAN+rVV10 without spin, by our plane-wave PAW DFT code. That relaxed the cell's atoms again at its volume, to 0.003 eV/Å, and found its force constants by perturbation theory, at 300 eV and Γ. They were interpolated to 4×4×4 wavevectors. The long-ranged forces of the Born charges are left out in this cell, where the filled and empty levels at that k-point, which may be a defect's, lie within 0.5 eV, and the levels there are smeared by 0.05 eV. A mode's diffusivity sums its couplings to the others by the heat flux, and we gave that sum's delta function a Gaussian's standard deviation of 0.55 meV, which is four spacings of the lower half of the modes. The modes have Bose–Einstein statistics, and the structure is frozen at every temperature. Anharmonicity, the long free paths of sound waves, any electrons' heat and a film's interfaces are left out.", "known_error": "It usually reads low, and it failed its check on changes. For about 35 chalcogenide glasses and films at room temperature, it gave a median of about 0.75 of the measured value, and 0.6 to 1.15 for eight in ten. Most bulk selenides read about 0.7, as did Ge₂Sb₂Te₅, the best-measured film, while one laboratory's films and two Te-rich glasses mostly read high. It followed the changes among bulk Ge–Ga–Se glasses, but among like tellurides it did worse than assuming none. Other temperatures are unchecked, and many such glasses soften or crystallise below 600 K.", "cautions": ["Some of these results are doubtful; see the notes after them."], "at_300_k_w_per_m_k": 0.163, "along_x_y_and_z_at_300_k_w_per_m_k": [0.144, 0.167, 0.177], "by_temperature_w_per_m_k": {"100 K": 0.142, "150 K": 0.153, "200 K": 0.158, "250 K": 0.161, "300 K": 0.163, "400 K": 0.164, "500 K": 0.165, "600 K": 0.165}, "notes_on_the_results": {"cautions": ["In this cell, some interpolated modes away from Γ are imaginary, and are left out."]}}, "run_times": ["r²SCAN+rVV10 relaxation, perturbation theory and Allen–Feldman sums in our DFT code (97 atoms): 498 s on 16 vCPUs (AMD EPYC)."]}